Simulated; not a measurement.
{"formula": "YbVO4", "space_group": "I4_1/amd", "property": "the phonon spectrum, its stability, and the vibrational entropy and zero-point energy", "method": {"name": "harmonic phonons, starting from the crystal as relaxed in r²SCAN", "program": "dft", "settings": {"functional": "PBEsol"}, "in_general": "Force constants come from frozen waves, after relaxing the crystal again if the functional is another, and the LO–TO splitting from Born charges. Anharmonicity is left out, so a structure that heat keeps stable can have imaginary modes. Soft modes depend strongly on the cell, and therefore on the functional. Nine in ten simple crystals' entropies lie within 6% of measured ones (76 tests; CRC Handbook; Robie and Hemingway, 1995). The DFT code gives the forces and Born charges. Our own scripts find the force constants and frequencies at the calculated wavevectors. phonopy interpolates between them, and the scripts sum over its modes."}, "caution": "Some of these results are doubtful; see the notes after them.", "values": {"has_no_imaginary_phonon_by_PBEsol": null, "lowest_optical_phonon_at_Γ_(negative_if_imaginary)_by_PBEsol_in_cm⁻¹": null, "highest_phonon_at_Γ_without_the_LO_shift_by_PBEsol_in_cm⁻¹": null, "lowest_phonon_among_the_waves_that_double_the_cell_(negative_if_imaginary)_by_PBEsol_in_cm⁻¹": null, "most_imaginary_phonon_(negative_or_0_if_there_is_none)_by_PBEsol_in_cm⁻¹": null, "top_of_the_phonon_spectrum_by_PBEsol_in_cm⁻¹": null, "mean_phonon_frequency_by_PBEsol_in_cm⁻¹": null, "ratio_of_the_lowest_phonon_gap's_upper_edge_to_its_lower_(1_if_there_is_no_gap)_by_PBEsol": null, "zero-point_energy_by_PBEsol_in_meV_per_atom": null, "vibrational_entropy_at_298_K_by_PBEsol_in_J/(K·mol_of_atoms)": null, "harmonic_heat_capacity_at_298_K_by_PBEsol_in_J/(K·mol_of_atoms)": null}, "structure": {"origin_choice": 2, "cell": {"a": 7.039, "c": 6.226}, "sites": [["Yb", "4a", 0, 0.75, 0.125], ["V", "4b", 0, 0.25, 0.375], ["O", "16h", 0, 0.0638, 0.1997]], "relaxed_in": "r²SCAN", "starting_structure": "a calculated one from the Materials Project"}, "notes_on_the_results": {"notes": ["Harmonic phonons with PBEsol: not settled, since shifts of the atoms by about 0.003 Å are enough to put the electrons in another state.", "So the following numbers, which the forces give all the same, don't count as values. They may be far off, and show neither that the crystal is stable nor that it would distort. They were found by frozen waves at 4 distinct wavevectors, interpolated by phonopy from a superlattice that is at least 11 Å across. The lowest mode is 81i cm⁻¹ at Γ.", "At Γ the optical modes are at 81i, 87, 100 (×2), 106, 148 (×2), 168, 170 (×2), 231 (×2), 236 (×2), 252, 254, 298 (×2), 332, 357, 371 (×2), 415, 433, 465, 771 (×2), 788, 806, 819 (×2), 872 and 892 cm⁻¹. The whole spectrum's top is 906 cm⁻¹.", "On the zone's boundary, where a wave doubles the cell, the lowest mode at each point is 64i cm⁻¹ at q = (1/2, 0, 1/2), 24 cm⁻¹ at q = (1/2, 1/2, 0) and 47 cm⁻¹ at q = (0, 0, 1). Here q is in the reciprocal axes of the conventional cell.", "With every imaginary mode, which is 2.2% of all, taken as a real one of the same size, the sums over the zone give a mean frequency of 357 cm⁻¹, a zero-point energy of 66.4 meV per atom, and at 298 K an entropy of 23.0 and a heat capacity of 19.0 J/(K·mol of atoms). The lowest gap in the spectrum runs from 415 to 431 cm⁻¹."]}, "run_times": {"this_calculation": ["PBEsol single point (48 atoms, 16 k-points, spin-polarised): 7.0 min on 16 vCPUs (AMD EPYC).", "PBEsol single point (12 atoms, 576 k-points, spin-polarised): 67 s on 4 vCPUs (AMD EPYC).", "PBEsol single point, 28 runs (spin-polarised): from 2.9 min (12 atoms, 576 k-points) to 53 min (24 atoms, 288 k-points) on 32 vCPUs, summing to 6.6 h.", "PBEsol relaxation, with its SCF unconverged, 2 runs (48 atoms, spin-polarised): 4.7 min (4×4×4 k-mesh) and 15 min (144 k-points) on 16 vCPUs.", "PBEsol relaxation, 2 runs (48 atoms, spin-polarised): 33 min (4×4×4 k-mesh, 5 steps) and 33 min (144 k-points, 2 steps) on 32 vCPUs (AMD EPYC).", "PBEsol relaxation (48 atoms, 4×4×4 k-mesh, spin-polarised, 7 steps): 23 min on 16 vCPUs (Intel Xeon).", "PBEsol single point, with its SCF unconverged, 51 runs (spin-polarised): from 3.2 min (12 atoms, 576 k-points) to 60 min (24 atoms, 288 k-points) on 16 vCPUs, summing to 14 h.", "phonopy, phonon spectrum and thermal properties from given force constants (12 atoms): 2 s on 4 vCPUs (Intel Xeon).", "Together these used 475 vCPU-hours."]}}